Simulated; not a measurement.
{"material": "amorphous SiO₂/largely crystalline HfO₂ with an oxide layer of 75% Gd and 25% Li", "family": "dipole layers between amorphous silica and largely crystalline hafnia", "design": {"dopant": "Gd", "codopant": "Li", "share": 25}, "added_cations_1e14_per_cm2": {"Gd": 5.44, "Li": 1.81}, "method": "Learned potentials made this structure. NEP89 quenched the two films, and PET-MAD relaxed them, and then, with every mass set to 25 u, melted the middle of the stack at 5000 K, held it at 3200 K for 4.5 ps, cooled it to 1400 K in 9 ps and then to 100 K, and relaxed it. r²SCAN in VASP at 420 eV (PAW, Γ point, dipole correction) then relaxed it for up to 12 steps, towards 0.12 eV/Å. Atoms tagged 0 stayed where the potentials put them, and those tagged 2 moved as one body. A threshold shift is the vacuum step of a blank, which is the same stack with a layer of HfO₂, less this stack's. The learned potential is poor for open 4f shells, so it melted Y in place of Gd, and only the DFT relaxation tells the two apart. There Gd is trivalent, with its 4f electrons held in the core, so their levels are left out of the gap. Our DFT code has no PAW file of Eu, Gd or Yb with 4f in the core, so VASP calculated these cells. The undoped ones are our DFT code's.", "check_against_measurements": "This method missed its check: for six elements, differences between mean shifts were 0.32 V off, where 0.25 was allowed and predicting no change gives 0.44. That supports a large change's direction, and not its size. The other quantities are unchecked. Measured with Gd alone, in other stacks: about −0.35 V from a cap of unknown dose, though +0.11 V without the gate's silicon overlayer (Caraveo-Frescas et al., Applied Physics Letters, 2012). No measured shift was compared for Li.", "limits": "There is no silicon channel, gate metal or fixed charge, and the layer was put at the interface by hand. The potentials have no explicit long-range electrostatics. PET-MAD's energies favour large dipoles more than r²SCAN's do, so it probably exaggerates differences between layers. The slab's free faces can set its gap. The melt's height is fixed by an assumed volume for each oxide, which the added thickness mostly repeats.", "note": "This is one small glass. Its step scatters from glass to glass by 0.6 to 1.2 V, depending on the layer, so only the mean of many is a prediction. A state's shares are of its weight inside VASP's PAW spheres, and another division would give other shares.", "zero_of_the_shifts": "The blank only adds HfO₂ to HfO₂, which should shift nothing, yet its vacuum step lies 0.26 ± 0.05 V from that of the stack with no layer, for an unknown cause. So the zero of these shifts is unsure by about that much, and those from the blank were mostly more negative than the measured ones.", "threshold_shift_of_all_cells_V": {"mean": -0.629, "standard_error": 0.085, "cells": 126, "mean_from_the_stack_with_no_layer": -0.366}, "r2SCAN": {"vacuum_step_hafnia_less_silica_eV": -1.323, "slab_gap_eV": 3.741, "highest_filled_state_shares": {"O": 0.89, "Si": 0.01, "Hf": 0.0, "Gd": 0.11, "Li": 0.0}, "lowest_empty_state_shares": {"O": 0.19, "Si": 0.02, "Hf": 0.77, "Gd": 0.03, "Li": 0.0}, "threshold_shift_V": -0.518, "largest_force_left_eV_per_angstrom": 0.078, "dopants": {"Gd": {"effective_coordination_number": 5.29, "oxygen_bond_angstrom": 2.301, "share_of_its_oxygens_on_Si": 0.6, "share_of_its_oxygens_on_Hf": 0.48}, "Li": {"effective_coordination_number": 3.31, "oxygen_bond_angstrom": 2.038, "share_of_its_oxygens_on_Si": 0.71, "share_of_its_oxygens_on_Hf": 0.29}}, "Si_O_Si_bridges": 37, "oxygens_on_one_Si": 23, "O_O_bonds": 0}, "structure_from_the_learned_potentials": {"cell_angstrom": [10.5, 10.5, 29.0], "elements": "O Si O Si O O Si Si O Si O Si O O O O Si O O O O Si Si O O O Si O O O O O Si O O O O Si O O O O Si O O Si Si Si O O O Si O O Si O O O O O O Si Si O O O O O Si Si Si Si O Hf O O Hf O O O Hf Hf O O O Hf O Hf O Hf O O Hf O O O O Hf O O O O O Hf Hf O O Hf Hf O O Hf Hf O Hf O O Hf O O O O O O O O Hf O Hf O Hf O O O O O O Hf O O O Hf Hf Hf O O Gd O Gd Gd O Li O Gd O Gd O O O O Li Gd", "tags": "001110000111110001010111100110010101011101101011111100110110000000000011112222222112121111212222121111112121222222222121111222211122121211112111111111111111111111", "positions_angstrom": [[10.264, 2.8, 5.559], [2.263, 7.018, 7.103], [0.65, 4.582, 16.126], [7.833, 3.702, 19.038], [3.888, 8.022, 10.973], [3.798, 2.827, 8.348], [10.419, 5.594, 7.599], [8.931, 3.667, 6.068], [3.517, 6.931, 6.1], [4.784, 8.964, 11.976], [4.327, 1.069, 10.124], [3.661, 2.568, 10.011], [7.546, 3.85, 11.421], [6.944, 1.418, 10.324], [2.628, 7.058, 8.684], [5.298, 7.05, 7.924], [6.586, 6.3, 8.516], [4.28, 0.404, 15.176], [7.691, 7.498, 8.581], [8.921, 6.318, 10.63], [1.378, 5.684, 6.92], [5.122, 1.489, 16.103], [3.138, 10.349, 14.092], [9.299, 2.454, 10.073], [0.497, 0.142, 11.14], [4.754, 1.205, 6.407], [3.985, 2.627, 6.744], [5.903, 9.651, 11.009], [7.329, 9.247, 15.886], [5.816, 10.239, 8.378], [1.142, 0.468, 6.189], [7.216, 7.521, 17.902], [9.658, 3.0, 8.629], [2.04, 6.122, 14.667], [2.437, 2.69, 6.196], [0.627, 3.823, 13.474], [10.167, 6.987, 8.375], [7.572, 5.478, 11.15], [4.457, 3.694, 10.826], [1.886, 0.904, 14.156], [7.506, 3.908, 5.282], [1.276, 8.222, 10.603], [5.76, 0.358, 9.918], [3.308, 9.922, 7.499], [10.068, 2.338, 15.411], [5.055, 7.336, 6.337], [0.459, 9.525, 10.051], [9.046, 7.46, 9.422], [6.444, 5.779, 10.037], [8.727, 1.824, 12.486], [9.424, 8.909, 9.975], [10.268, 3.86, 14.855], [1.452, 8.335, 6.595], [1.031, 9.946, 8.596], [2.587, 7.296, 10.308], [2.227, 2.589, 10.905], [5.306, 8.948, 6.113], [2.212, 6.007, 11.19], [5.509, 8.136, 13.182], [5.923, 6.235, 5.471], [10.247, 4.506, 8.781], [1.723, 9.815, 7.174], [6.281, 4.722, 6.043], [6.855, 5.044, 7.532], [4.933, 3.802, 6.115], [8.547, 2.899, 7.45], [9.44, 5.187, 6.378], [0.447, 2.175, 8.044], [0.943, 2.064, 6.474], [4.836, 10.209, 7.072], [2.079, 5.552, 16.335], [8.06, 2.286, 11.122], [9.376, 8.832, 18.998], [2.782, 8.302, 18.095], [0.616, 6.393, 23.655], [0.61, 8.834, 23.717], [9.365, 2.446, 23.294], [2.361, 6.442, 21.696], [4.111, 6.392, 23.654], [2.362, 1.194, 21.712], [2.361, 7.688, 23.286], [0.818, 7.814, 14.837], [4.064, 10.448, 20.063], [9.362, 9.167, 21.903], [9.143, 2.796, 19.47], [5.864, 2.446, 23.294], [9.689, 6.107, 18.102], [5.613, 1.17, 19.586], [4.729, 7.998, 18.873], [4.164, 4.136, 18.035], [5.859, 6.446, 21.696], [8.783, 4.586, 14.928], [0.614, 5.029, 22.178], [2.362, 3.912, 21.897], [7.613, 8.835, 23.718], [0.613, 3.591, 23.713], [7.444, 0.182, 19.968], [9.362, 7.69, 23.287], [5.973, 5.229, 17.813], [2.368, 10.244, 17.899], [1.063, 2.213, 18.32], [2.139, 4.764, 17.945], [4.36, 5.195, 19.87], [0.209, 4.14, 18.36], [4.112, 10.281, 22.194], [0.434, 5.078, 20.06], [9.365, 6.442, 21.7], [9.013, 8.982, 17.034], [7.614, 10.282, 22.197], [5.864, 3.917, 21.899], [7.614, 1.149, 23.671], [2.363, 2.444, 23.295], [0.612, 10.281, 22.195], [9.366, 3.912, 21.895], [7.616, 5.029, 22.176], [0.616, 1.147, 23.671], [4.11, 8.833, 23.715], [9.333, 0.719, 19.471], [4.114, 1.147, 23.67], [1.493, 7.799, 19.453], [6.498, 2.835, 18.957], [1.677, 7.121, 16.825], [9.228, 0.542, 17.46], [5.864, 9.171, 21.907], [7.616, 3.591, 23.709], [5.863, 1.198, 21.712], [5.862, 7.689, 23.286], [3.897, 2.434, 19.348], [5.832, 8.919, 17.2], [6.382, 2.231, 15.398], [4.112, 5.028, 22.178], [2.361, 9.167, 21.904], [8.454, 4.017, 17.541], [9.363, 1.193, 21.714], [9.153, 7.277, 15.806], [7.611, 6.394, 23.649], [0.624, 0.142, 20.114], [2.376, 1.067, 19.517], [0.194, 9.396, 15.996], [7.581, 5.052, 19.967], [4.112, 3.59, 23.711], [7.944, 5.858, 16.73], [10.216, 7.095, 19.718], [5.857, 6.389, 19.472], [4.121, 2.581, 16.724], [3.868, 10.154, 12.652], [2.98, 4.342, 12.242], [6.625, 6.187, 15.211], [6.681, 4.144, 13.912], [0.914, 0.936, 16.359], [2.506, 8.861, 14.415], [8.261, 2.053, 16.182], [5.582, 0.482, 17.491], [0.531, 1.779, 12.364], [4.676, 4.811, 13.581], [7.833, 7.676, 13.934], [7.342, 5.984, 12.644], [3.72, 5.332, 16.327], [4.277, 8.215, 16.371], [10.042, 7.728, 13.359], [0.28, 6.89, 11.782], [4.356, 6.723, 14.632]]}, "structure_after_r2SCAN": {"cell_angstrom": [10.5, 10.5, 29.0], "elements": "O Si O Si O O Si Si O Si O Si O O O O Si O O O O Si Si O O O Si O O O O O Si O O O O Si O O O O Si O O Si Si Si O O O Si O O Si O O O O O O Si Si O O O O O Si Si Si Si O Hf O O Hf O O O Hf Hf O O O Hf O Hf O Hf O O Hf O O O O Hf O O O O O Hf Hf O O Hf Hf O O Hf Hf O Hf O O Hf O O O O O O O O Hf O Hf O Hf O O O O O O Hf O O O Hf Hf Hf O O Gd O Gd Gd O Li O Gd O Gd O O O O Li Gd", "tags": "001110000111110001010111100110010101011101101011111100110110000000000011112222222112121111212222121111112121222222222121111222211122121211112111111111111111111111", "positions_angstrom": [[10.264, 2.8, 5.559], [2.263, 7.018, 7.103], [0.697, 4.544, 15.878], [7.883, 3.664, 18.708], [3.95, 7.986, 10.887], [3.798, 2.827, 8.348], [10.419, 5.594, 7.599], [8.931, 3.667, 6.068], [3.517, 6.931, 6.1], [4.848, 8.962, 11.838], [4.312, 1.05, 10.089], [3.637, 2.546, 9.991], [7.562, 3.856, 11.322], [6.926, 1.466, 10.221], [2.628, 7.058, 8.684], [5.298, 7.05, 7.924], [6.586, 6.3, 8.516], [4.308, 0.362, 14.95], [7.691, 7.498, 8.581], [8.924, 6.298, 10.581], [1.378, 5.684, 6.92], [5.179, 1.419, 15.864], [3.167, 10.33, 13.871], [9.325, 2.431, 10.077], [0.469, 0.097, 11.148], [4.754, 1.205, 6.407], [3.985, 2.627, 6.744], [5.979, 9.658, 10.911], [7.381, 9.241, 15.649], [5.816, 10.239, 8.378], [1.142, 0.468, 6.189], [7.29, 7.506, 17.684], [9.658, 3.0, 8.629], [2.109, 6.062, 14.426], [2.437, 2.69, 6.196], [0.598, 3.963, 13.211], [10.167, 6.987, 8.375], [7.57, 5.48, 11.091], [4.44, 3.642, 10.839], [1.954, 0.928, 13.932], [7.506, 3.908, 5.282], [1.305, 8.211, 10.587], [5.758, 0.386, 9.872], [3.308, 9.922, 7.499], [10.109, 2.322, 15.006], [5.055, 7.336, 6.337], [0.47, 9.498, 10.043], [9.048, 7.467, 9.405], [6.409, 5.785, 10.024], [8.597, 1.812, 12.463], [9.428, 8.914, 9.945], [10.276, 3.902, 14.609], [1.452, 8.335, 6.595], [1.031, 9.946, 8.596], [2.61, 7.287, 10.289], [2.187, 2.556, 10.833], [5.306, 8.948, 6.113], [2.231, 5.997, 11.163], [5.594, 8.167, 13.034], [5.923, 6.235, 5.471], [10.247, 4.506, 8.781], [1.723, 9.815, 7.174], [6.281, 4.722, 6.043], [6.855, 5.044, 7.532], [4.933, 3.802, 6.115], [8.547, 2.899, 7.45], [9.44, 5.187, 6.378], [0.447, 2.175, 8.044], [0.943, 2.064, 6.474], [4.836, 10.209, 7.072], [2.144, 5.514, 16.101], [8.028, 2.282, 11.061], [9.484, 8.818, 18.688], [2.87, 8.286, 17.802], [0.696, 6.364, 23.311], [0.69, 8.805, 23.372], [9.445, 2.418, 22.95], [2.441, 6.413, 21.352], [4.191, 6.362, 23.309], [2.442, 1.165, 21.368], [2.441, 7.659, 22.941], [0.865, 7.766, 14.607], [4.141, 10.422, 19.738], [9.442, 9.138, 21.559], [9.188, 2.758, 19.155], [5.944, 2.417, 22.95], [9.774, 6.076, 17.815], [5.679, 1.151, 19.281], [4.792, 7.956, 18.596], [4.25, 4.106, 17.766], [5.939, 6.417, 21.351], [8.816, 4.64, 14.725], [0.694, 5.0, 21.834], [2.442, 3.883, 21.553], [7.693, 8.806, 23.374], [0.693, 3.562, 23.368], [7.53, 0.164, 19.641], [9.442, 7.661, 22.942], [6.058, 5.19, 17.533], [2.439, 10.22, 17.608], [1.107, 2.184, 18.059], [2.194, 4.68, 17.673], [4.434, 5.165, 19.565], [0.257, 4.114, 18.078], [4.192, 10.252, 21.85], [0.515, 5.068, 19.751], [9.445, 6.413, 21.355], [9.082, 8.988, 16.756], [7.694, 10.253, 21.852], [5.944, 3.888, 21.555], [7.694, 1.12, 23.327], [2.443, 2.415, 22.95], [0.692, 10.252, 21.851], [9.446, 3.883, 21.551], [7.696, 5.0, 21.832], [0.696, 1.118, 23.327], [4.191, 8.804, 23.37], [9.417, 0.703, 19.162], [4.194, 1.118, 23.326], [1.57, 7.783, 19.143], [6.543, 2.804, 18.62], [1.74, 7.086, 16.574], [9.289, 0.54, 17.146], [5.944, 9.142, 21.563], [7.696, 3.562, 23.365], [5.943, 1.169, 21.368], [5.942, 7.66, 22.941], [3.974, 2.394, 19.053], [5.899, 8.869, 16.962], [6.461, 2.106, 15.149], [4.192, 4.999, 21.833], [2.442, 9.138, 21.559], [8.524, 3.997, 17.236], [9.443, 1.164, 21.369], [9.24, 7.285, 15.584], [7.691, 6.365, 23.305], [0.703, 0.113, 19.795], [2.447, 1.039, 19.205], [0.246, 9.386, 15.703], [7.649, 5.008, 19.652], [4.192, 3.561, 23.366], [8.022, 5.851, 16.478], [10.304, 7.074, 19.406], [5.936, 6.359, 19.166], [4.21, 2.565, 16.442], [3.915, 10.152, 12.453], [2.916, 4.298, 12.265], [6.672, 6.255, 15.05], [6.723, 4.034, 13.741], [0.978, 0.934, 16.082], [2.522, 8.849, 14.18], [8.327, 1.835, 15.798], [5.633, 0.426, 17.228], [0.465, 1.806, 12.284], [4.722, 4.718, 13.492], [7.882, 7.748, 13.736], [7.323, 5.973, 12.57], [3.794, 5.348, 16.139], [4.325, 8.233, 16.128], [10.115, 7.676, 13.138], [0.343, 6.686, 11.671], [4.436, 6.711, 14.402]]}, "run_times": ["melt and quench of 2 cells with the learned potential PET-MAD, 64 runs (162 atoms): 2,185 to 7,418 s each on 4 vCPUs (AMD EPYC, Intel Xeon).", "r²SCAN relaxation in VASP, 126 runs (162 atoms): 1,263 to 5,955 s each on 16 vCPUs (AMD EPYC, Intel Xeon).", "HSE06 single point in VASP, 4 runs (162 atoms): 1,555 to 2,656 s each on 16 vCPUs (AMD EPYC)."]}